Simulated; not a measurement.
{"formula": "Ca2Pt4CuSi3", "space_group": "P-4m2", "property": "electric field gradients and quadrupole couplings", "method": {"name": "r²SCAN", "program": "dft", "known_error": "These runs use's own PAW data, which differ from the ground state's."}, "notes": ["The gradients are for atoms at rest. Vzz is the tensor's principal value of largest size. A coupling is the size of eQVzz/h, for the isotope's tabulated quadrupole moment Q (Stone, IAEA, INDC(NDS)-0833, 2021). A site's number counts its element's sites in the structure's order.", "Spin–orbit coupling is left out, which can move the gradients at and beside Pt. In our tests it moved some heavy elements' by next to nothing, and Bi's in Bi₂Se₃ by over half."], "caution": "Some of these results are doubtful; see the notes after them.", "structure": {"cell": {"a": 4.177, "c": 9.962}, "sites": [["Ca", "2g", 0, 0.5, 0.258], ["Pt", "1a", 0, 0, 0], ["Pt", "1b", 0.5, 0.5, 0], ["Pt", "2g", 0, 0.5, 0.6344], ["Cu", "1c", 0.5, 0.5, 0.5], ["Si", "1d", 0, 0, 0.5], ["Si", "2g", 0, 0.5, 0.8697]], "relaxed_in": "r²SCAN", "starting_structure": "a calculated one from the Alexandria database"}, "values": {"sites": {"Ca": {"Vzz_1e21_V_per_m2": 1.09, "asymmetry": 0.25, "isotope": "43Ca", "quadrupole_coupling_size_MHz": 1.08, "highest_NQR_line_MHz": 0.229}, "Pt1": {"Vzz_1e21_V_per_m2": 4.18, "asymmetry": 0.0, "Vzz_axis": "along c"}, "Pt2": {"Vzz_1e21_V_per_m2": 4.09, "asymmetry": 0.0, "Vzz_axis": "along c"}, "Pt3": {"Vzz_1e21_V_per_m2": 16.6, "asymmetry": 0.08, "Vzz_axis": "at right angles to c"}, "Cu": {"Vzz_1e21_V_per_m2": 0.53, "asymmetry": 0.0, "isotope": "63Cu", "quadrupole_coupling_size_MHz": 2.81, "highest_NQR_line_MHz": 1.41}, "Si1": {"Vzz_1e21_V_per_m2": -1.34, "asymmetry": 0.0}, "Si2": {"Vzz_1e21_V_per_m2": -2.04, "asymmetry": 0.16}}}, "ground_state": {"method": "r²SCAN", "program": "dft", "energy_above_hull_meV_per_atom": 12, "magnetic_order": "none"}, "notes_on_the_results": {"notes": ["By Löwdin's projections in the DFT code, Pt1's d orbitals hold 9.00 electrons, and dxy + dx²−y² − (dxz + dyz)/2 − dz² is −0.08, with z along the axis of Vzz; Pt2's d orbitals hold 9.00 electrons, and dxy + dx²−y² − (dxz + dyz)/2 − dz² is −0.06, with z along the axis of Vzz; Pt3's d orbitals hold 9.07 electrons, and dxy + dx²−y² − (dxz + dyz)/2 − dz² is −0.14, with z along the axis of Vzz. These counts move charge from anions to cations, so they compare only between sites with like neighbours, and to about 0.03 electron. A positive imbalance makes Vzz more positive, but uneven p orbitals, which aren't counted, often outweigh it.", "The gradient at Pt1, Pt2 and Pt3 is what is left of large parts that cancel.", "At Ca, Cu, Si1 and Si2, a coarser mesh of k-points may change the gradient by up to a quarter, or by 0.04 × 10²¹ V/m² where it is small.", "We haven't compared a gradient at Pt1, Pt2 and Pt3 with measurement, so the known error doesn't cover it."]}, "run_times": {"this_property": ["r²SCAN single point with electric field gradients (10 atoms, 2,250 k-points): 2.5 min on 4 vCPUs (Intel Xeon).", "r²SCAN single point with electric field gradients on a coarser k-mesh as a check (10 atoms, 1,152 k-points): 91 s on 4 vCPUs (Intel Xeon).", "r²SCAN single point (10 atoms, 486 k-points): 46 s on 4 vCPUs (AMD EPYC).", "Together these used 19 vCPU-minutes."]}}